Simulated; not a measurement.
{"formula": "Bi3AsTe2", "space_group": "C2/c", "property": "Bader charges", "method": {"name": "r²SCAN+rVV10, with Bader's analysis of the density", "program": "our DFT code", "known_error": "In our tests on over 100 crystals, our DFT code's and VASP's mean charges of an element differed by 0.01 e in the median, and by about 0.3 e at most, in perchlorates, where our DFT code's match a calculation with all the electrons."}, "notes": ["A Bader charge is not an oxidation state: in a salt it's usually smaller, and in an alloy it also counts how the atoms share the space.", "Our own script averages the atoms' charges, and gives any maximum of the density on a bond between two like atoms of a non-metal or metalloid to those atoms.", "Electrons between the atoms, as in an electride, count as an atom's unless the density has a maximum there.", "The values leave out spin–orbit coupling."], "values": {"mean_charges_e": {"Bi": 0.54, "As": -0.59, "Te": -0.51}, "mean_basin_volumes_Å3": {"Bi": 29.0, "As": 27.1, "Te": 35.5}}, "structure": {"cell": {"a": 8.386, "b": 12.779, "c": 7.219, "beta": 107.07}, "sites": [["Bi", "4c", 0.25, 0.25, 0], ["Bi", "8f", 0.2215, 0.0714, 0.4939], ["As", "4e", 0, 0.915, 0.25], ["Te", "4e", 0, 0.2476, 0.25], ["Te", "4e", 0, 0.5852, 0.25]], "relaxed_in": "r²SCAN+rVV10", "starting_structure": "a calculated one from the Alexandria database"}, "ground_state": {"method": "r²SCAN+rVV10", "program": "our DFT code", "energy_above_hull_meV_per_atom": 121, "magnetic_order": "none"}, "notes_on_the_results": {"notes": ["The remaining notes are on the crystal's structure and ground state.", "Spin–orbit coupling takes the ground state's density of states at the Fermi level from 0.47 to 0.37 per eV per atom."]}, "run_times": {"this_property": ["Our DFT code, r²SCAN+rVV10 single point with Bader charges (12 atoms, 270 k-points): 22 s on 16 vCPUs (AMD EPYC)."]}}